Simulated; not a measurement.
{"series": "A radical breaks one of a surface atom's bonds (the etchant: CF₃; the surface: amorphous SiO₂ with 4.1 F per nm²; the site: 2; the bond: to *O (a back bond); the atom's end groups: F₃; the atom's bonds to the solid: 1; the earlier steps: 1 × HF)", "what_changes": "the atom that the radical attacks", "about": "These values are gathered from the members' own records, and the series may have further members that aren't given here. A pair of members is compared in the methods that have both. The methods disagree on it if two put it in opposite orders, each by more than any stated margin, and it's otherwise too close to tell if one is within that margin. Signs are counted likewise. A percentage is null where the mean size is within the margin. Agreement between methods doesn't show that they're right.", "quantities": [{"quantity": "the barrier from the lowest earlier minimum on the surface to the saddle, in eV", "methods_and_checks": ["Plane-wave PAW DFT on slabs in the DFT code, with no zero-point terms. A learned potential proposed the structures, r²SCAN+rVV10 converged them, and any other method is a single point on those. For five abstractions of H from silanes and germane by H or Br atoms in the gas, whose measured activation energies are 0.03 to 0.22 eV, r²SCAN+rVV10 and HSE06-D3(BJ) gave no barrier, and CCSD(T) on r²SCAN+rVV10's paths was 67% too low, so all missed our mark. The highest step of one atom's removal didn't predict the measured activation energies of eight whole etches of Si and SiO₂, and missed our mark. Three of those, all by halogens or their atoms, had a stage for which no path to a stable product was found, and the other five were off by 0.8 eV on average (about 80%). RPBE has no dispersion term, so can put a state that dispersion binds, as it does a large adsorbed molecule, far too high. The methods' agreement is therefore also counted without it. A value “on a cluster” is a hybrid's on the slab, corrected to the named method on a cluster that is cut from it, and so isn't independent of that hybrid's."], "members": [{"member": "its neighbour", "note": "Its own record lists a doubt.", "r²SCAN+rVV10": 2.49, "CCSD(T) on a cluster": 3.0, "HSE06-D3(BJ)": 2.63, "rev-vdW-DF2": 2.26, "RPBE": 2.19, "ωB97M-V": 2.82}, {"member": "the reacting one", "note": "Its own record lists a doubt.", "r²SCAN+rVV10": 2.86, "CCSD(T) on a cluster": 3.1, "HSE06-D3(BJ)": 2.95, "rev-vdW-DF2": 2.58, "RPBE": 2.36, "ωB97M-V on a cluster": 2.85}], "agreement": {"margin": 0.03, "all methods but CCSD(T) on a cluster and RPBE and ωB97M-V on a cluster": {"on_each_member's_sign": {"agree": 2, "disagree": 0}, "on_each_pair's_order": {"agree": 1, "disagree": 0}}, "all methods": {"on_each_member's_sign": {"agree": 2, "disagree": 0}, "on_each_pair's_order": {"agree": 1, "disagree": 0}}, "HSE06-D3(BJ) against r²SCAN+rVV10": {"on_each_member's_sign": {"agree": 2, "disagree": 0}, "on_each_pair's_order": {"agree": 1, "disagree": 0}, "mean_difference": 0.115, "mean_absolute_difference_as_percent_of_the_mean_size": 4.3, "mean_absolute_difference_in_changes_between_members_as_percent_of_their_mean_size": 13.5}, "rev-vdW-DF2 against r²SCAN+rVV10": {"on_each_member's_sign": {"agree": 2, "disagree": 0}, "on_each_pair's_order": {"agree": 1, "disagree": 0}, "mean_difference": -0.255, "mean_absolute_difference_as_percent_of_the_mean_size": 9.5, "mean_absolute_difference_in_changes_between_members_as_percent_of_their_mean_size": 13.5}, "CCSD(T) on a cluster against r²SCAN+rVV10": {"on_each_member's_sign": {"agree": 2, "disagree": 0}, "on_each_pair's_order": {"agree": 1, "disagree": 0}, "mean_difference": 0.375, "mean_absolute_difference_as_percent_of_the_mean_size": 14.0, "mean_absolute_difference_in_changes_between_members_as_percent_of_their_mean_size": 73.0}, "RPBE against r²SCAN+rVV10": {"on_each_member's_sign": {"agree": 2, "disagree": 0}, "on_each_pair's_order": {"agree": 1, "disagree": 0}, "mean_difference": -0.4, "mean_absolute_difference_as_percent_of_the_mean_size": 15.0, "mean_absolute_difference_in_changes_between_members_as_percent_of_their_mean_size": 54.1}}}, {"quantity": "the largest rise on the whole way from the reactants to the products, any desorption included, in eV", "methods_and_checks": ["Plane-wave PAW DFT on slabs in the DFT code, with no zero-point terms. A learned potential proposed the structures, r²SCAN+rVV10 converged them, and any other method is a single point on those. For five abstractions of H from silanes and germane by H or Br atoms in the gas, whose measured activation energies are 0.03 to 0.22 eV, r²SCAN+rVV10 and HSE06-D3(BJ) gave no barrier, and CCSD(T) on r²SCAN+rVV10's paths was 67% too low, so all missed our mark. The highest step of one atom's removal didn't predict the measured activation energies of eight whole etches of Si and SiO₂, and missed our mark. Three of those, all by halogens or their atoms, had a stage for which no path to a stable product was found, and the other five were off by 0.8 eV on average (about 80%). RPBE has no dispersion term, so can put a state that dispersion binds, as it does a large adsorbed molecule, far too high. The methods' agreement is therefore also counted without it. A value “on a cluster” is a hybrid's on the slab, corrected to the named method on a cluster that is cut from it, and so isn't independent of that hybrid's."], "members": [{"member": "its neighbour", "note": "Its own record lists a doubt.", "r²SCAN+rVV10": 2.49, "CCSD(T) on a cluster": 3.0, "HSE06-D3(BJ)": 2.63, "rev-vdW-DF2": 2.26, "RPBE": 2.51, "ωB97M-V": 2.82}, {"member": "the reacting one", "note": "Its own record lists a doubt.", "r²SCAN+rVV10": 3.05, "CCSD(T) on a cluster": 3.1, "HSE06-D3(BJ)": 2.95, "rev-vdW-DF2": 2.67, "RPBE": 2.68, "ωB97M-V on a cluster": 2.88}], "agreement": {"margin": 0.03, "all methods but CCSD(T) on a cluster and RPBE and ωB97M-V on a cluster": {"on_each_member's_sign": {"agree": 2, "disagree": 0}, "on_each_pair's_order": {"agree": 1, "disagree": 0}}, "all methods": {"on_each_member's_sign": {"agree": 2, "disagree": 0}, "on_each_pair's_order": {"agree": 1, "disagree": 0}}, "HSE06-D3(BJ) against r²SCAN+rVV10": {"on_each_member's_sign": {"agree": 2, "disagree": 0}, "on_each_pair's_order": {"agree": 1, "disagree": 0}, "mean_difference": 0.02, "mean_absolute_difference_as_percent_of_the_mean_size": 4.3, "mean_absolute_difference_in_changes_between_members_as_percent_of_their_mean_size": 42.9}, "rev-vdW-DF2 against r²SCAN+rVV10": {"on_each_member's_sign": {"agree": 2, "disagree": 0}, "on_each_pair's_order": {"agree": 1, "disagree": 0}, "mean_difference": -0.305, "mean_absolute_difference_as_percent_of_the_mean_size": 11.0, "mean_absolute_difference_in_changes_between_members_as_percent_of_their_mean_size": 26.8}, "CCSD(T) on a cluster against r²SCAN+rVV10": {"on_each_member's_sign": {"agree": 2, "disagree": 0}, "on_each_pair's_order": {"agree": 1, "disagree": 0}, "mean_difference": 0.28, "mean_absolute_difference_as_percent_of_the_mean_size": 10.1, "mean_absolute_difference_in_changes_between_members_as_percent_of_their_mean_size": 82.1}, "RPBE against r²SCAN+rVV10": {"on_each_member's_sign": {"agree": 2, "disagree": 0}, "on_each_pair's_order": {"agree": 1, "disagree": 0}, "mean_difference": -0.175, "mean_absolute_difference_as_percent_of_the_mean_size": 7.0, "mean_absolute_difference_in_changes_between_members_as_percent_of_their_mean_size": 69.6}}}, {"quantity": "the saddle's energy from the gas, in eV", "methods_and_checks": ["Plane-wave PAW DFT on slabs in the DFT code, with no zero-point terms. A learned potential proposed the structures, r²SCAN+rVV10 converged them, and any other method is a single point on those. For five abstractions of H from silanes and germane by H or Br atoms in the gas, whose measured activation energies are 0.03 to 0.22 eV, r²SCAN+rVV10 and HSE06-D3(BJ) gave no barrier, and CCSD(T) on r²SCAN+rVV10's paths was 67% too low, so all missed our mark. The highest step of one atom's removal didn't predict the measured activation energies of eight whole etches of Si and SiO₂, and missed our mark. Three of those, all by halogens or their atoms, had a stage for which no path to a stable product was found, and the other five were off by 0.8 eV on average (about 80%). RPBE has no dispersion term, so can put a state that dispersion binds, as it does a large adsorbed molecule, far too high. The methods' agreement is therefore also counted without it. A value “on a cluster” is a hybrid's on the slab, corrected to the named method on a cluster that is cut from it, and so isn't independent of that hybrid's."], "members": [{"member": "its neighbour", "note": "Its own record lists a doubt.", "r²SCAN+rVV10": 2.11, "CCSD(T) on a cluster": 2.65, "HSE06-D3(BJ)": 2.37, "rev-vdW-DF2": 2.0, "RPBE": 2.51, "ωB97M-V": 2.47}, {"member": "the reacting one", "note": "Its own record lists a doubt.", "r²SCAN+rVV10": 2.48, "CCSD(T) on a cluster": 2.84, "HSE06-D3(BJ)": 2.7, "rev-vdW-DF2": 2.31, "RPBE": 2.68, "ωB97M-V on a cluster": 2.59}], "agreement": {"margin": 0.03, "all methods but CCSD(T) on a cluster and RPBE and ωB97M-V on a cluster": {"on_each_member's_sign": {"agree": 2, "disagree": 0}, "on_each_pair's_order": {"agree": 1, "disagree": 0}}, "all methods": {"on_each_member's_sign": {"agree": 2, "disagree": 0}, "on_each_pair's_order": {"agree": 1, "disagree": 0}}, "HSE06-D3(BJ) against r²SCAN+rVV10": {"on_each_member's_sign": {"agree": 2, "disagree": 0}, "on_each_pair's_order": {"agree": 1, "disagree": 0}, "mean_difference": 0.24, "mean_absolute_difference_as_percent_of_the_mean_size": 10.5, "mean_absolute_difference_in_changes_between_members_as_percent_of_their_mean_size": 10.8}, "rev-vdW-DF2 against r²SCAN+rVV10": {"on_each_member's_sign": {"agree": 2, "disagree": 0}, "on_each_pair's_order": {"agree": 1, "disagree": 0}, "mean_difference": -0.14, "mean_absolute_difference_as_percent_of_the_mean_size": 6.1, "mean_absolute_difference_in_changes_between_members_as_percent_of_their_mean_size": 16.2}, "CCSD(T) on a cluster against r²SCAN+rVV10": {"on_each_member's_sign": {"agree": 2, "disagree": 0}, "on_each_pair's_order": {"agree": 1, "disagree": 0}, "mean_difference": 0.45, "mean_absolute_difference_as_percent_of_the_mean_size": 19.6, "mean_absolute_difference_in_changes_between_members_as_percent_of_their_mean_size": 48.6}, "RPBE against r²SCAN+rVV10": {"on_each_member's_sign": {"agree": 2, "disagree": 0}, "on_each_pair's_order": {"agree": 1, "disagree": 0}, "mean_difference": 0.3, "mean_absolute_difference_as_percent_of_the_mean_size": 13.1, "mean_absolute_difference_in_changes_between_members_as_percent_of_their_mean_size": 54.1}}}, {"quantity": "the adsorption energy, in eV", "methods_and_checks": ["Plane-wave PAW DFT on slabs in the DFT code, with no zero-point terms. A learned potential proposed the structures, r²SCAN+rVV10 converged them, and any other method is a single point on those. For five abstractions of H from silanes and germane by H or Br atoms in the gas, whose measured activation energies are 0.03 to 0.22 eV, r²SCAN+rVV10 and HSE06-D3(BJ) gave no barrier, and CCSD(T) on r²SCAN+rVV10's paths was 67% too low, so all missed our mark. The highest step of one atom's removal didn't predict the measured activation energies of eight whole etches of Si and SiO₂, and missed our mark. Three of those, all by halogens or their atoms, had a stage for which no path to a stable product was found, and the other five were off by 0.8 eV on average (about 80%). RPBE has no dispersion term, so can put a state that dispersion binds, as it does a large adsorbed molecule, far too high. The methods' agreement is therefore also counted without it. A value “on a cluster” is a hybrid's on the slab, corrected to the named method on a cluster that is cut from it, and so isn't independent of that hybrid's."], "members": [{"member": "its neighbour", "note": "Its own record lists a doubt.", "r²SCAN+rVV10": -0.38, "CCSD(T) on a cluster": -0.35, "HSE06-D3(BJ)": -0.26, "rev-vdW-DF2": -0.27, "RPBE": 0.32, "ωB97M-V": -0.35}, {"member": "the reacting one", "note": "Its own record lists a doubt.", "r²SCAN+rVV10": -0.38, "CCSD(T) on a cluster": -0.26, "HSE06-D3(BJ)": -0.26, "rev-vdW-DF2": -0.27, "RPBE": 0.32, "ωB97M-V on a cluster": -0.26}], "agreement": {"margin": 0.03, "all methods but CCSD(T) on a cluster and RPBE and ωB97M-V on a cluster": {"on_each_member's_sign": {"agree": 2, "disagree": 0}, "on_each_pair's_order": {"agree": 0, "disagree": 0, "too_close_to_tell": 1}}, "all methods": {"on_each_member's_sign": {"agree": 0, "disagree": 2}, "on_each_pair's_order": {"agree": 0, "disagree": 0, "too_close_to_tell": 1}}, "HSE06-D3(BJ) against r²SCAN+rVV10": {"on_each_member's_sign": {"agree": 2, "disagree": 0}, "on_each_pair's_order": {"agree": 0, "disagree": 0, "too_close_to_tell": 1}, "mean_difference": 0.12, "mean_absolute_difference_as_percent_of_the_mean_size": 31.6, "mean_absolute_difference_in_changes_between_members_as_percent_of_their_mean_size": null}, "rev-vdW-DF2 against r²SCAN+rVV10": {"on_each_member's_sign": {"agree": 2, "disagree": 0}, "on_each_pair's_order": {"agree": 0, "disagree": 0, "too_close_to_tell": 1}, "mean_difference": 0.11, "mean_absolute_difference_as_percent_of_the_mean_size": 28.9, "mean_absolute_difference_in_changes_between_members_as_percent_of_their_mean_size": null}, "CCSD(T) on a cluster against r²SCAN+rVV10": {"on_each_member's_sign": {"agree": 2, "disagree": 0}, "on_each_pair's_order": {"agree": 0, "disagree": 0, "too_close_to_tell": 1}, "mean_difference": 0.075, "mean_absolute_difference_as_percent_of_the_mean_size": 19.7, "mean_absolute_difference_in_changes_between_members_as_percent_of_their_mean_size": null}, "RPBE against r²SCAN+rVV10": {"on_each_member's_sign": {"agree": 0, "disagree": 2}, "on_each_pair's_order": {"agree": 0, "disagree": 0, "too_close_to_tell": 1}, "mean_difference": 0.7, "mean_absolute_difference_as_percent_of_the_mean_size": 184.2, "mean_absolute_difference_in_changes_between_members_as_percent_of_their_mean_size": null}}}, {"quantity": "the reaction energy, in eV", "methods_and_checks": ["Plane-wave PAW DFT on slabs in the DFT code, with no zero-point terms. A learned potential proposed the structures, r²SCAN+rVV10 converged them, and any other method is a single point on those. For five abstractions of H from silanes and germane by H or Br atoms in the gas, whose measured activation energies are 0.03 to 0.22 eV, r²SCAN+rVV10 and HSE06-D3(BJ) gave no barrier, and CCSD(T) on r²SCAN+rVV10's paths was 67% too low, so all missed our mark. The highest step of one atom's removal didn't predict the measured activation energies of eight whole etches of Si and SiO₂, and missed our mark. Three of those, all by halogens or their atoms, had a stage for which no path to a stable product was found, and the other five were off by 0.8 eV on average (about 80%). RPBE has no dispersion term, so can put a state that dispersion binds, as it does a large adsorbed molecule, far too high. The methods' agreement is therefore also counted without it. A value “on a cluster” is a hybrid's on the slab, corrected to the named method on a cluster that is cut from it, and so isn't independent of that hybrid's."], "members": [{"member": "its neighbour", "note": "Its own record lists a doubt.", "r²SCAN+rVV10": 1.46, "CCSD(T) on a cluster": 1.53, "HSE06-D3(BJ)": 1.49, "rev-vdW-DF2": 1.28, "RPBE": 1.27, "ωB97M-V": 1.45}, {"member": "the reacting one", "note": "Its own record lists a doubt.", "r²SCAN+rVV10": 2.67, "CCSD(T) on a cluster": 2.8, "HSE06-D3(BJ)": 2.68, "rev-vdW-DF2": 2.41, "RPBE": 2.08, "ωB97M-V on a cluster": 2.62}], "agreement": {"margin": 0.03, "all methods but CCSD(T) on a cluster and RPBE and ωB97M-V on a cluster": {"on_each_member's_sign": {"agree": 2, "disagree": 0}, "on_each_pair's_order": {"agree": 1, "disagree": 0}}, "all methods": {"on_each_member's_sign": {"agree": 2, "disagree": 0}, "on_each_pair's_order": {"agree": 1, "disagree": 0}}, "HSE06-D3(BJ) against r²SCAN+rVV10": {"on_each_member's_sign": {"agree": 2, "disagree": 0}, "on_each_pair's_order": {"agree": 1, "disagree": 0}, "mean_difference": 0.02, "mean_absolute_difference_as_percent_of_the_mean_size": 1.0, "mean_absolute_difference_in_changes_between_members_as_percent_of_their_mean_size": 1.7}, "rev-vdW-DF2 against r²SCAN+rVV10": {"on_each_member's_sign": {"agree": 2, "disagree": 0}, "on_each_pair's_order": {"agree": 1, "disagree": 0}, "mean_difference": -0.22, "mean_absolute_difference_as_percent_of_the_mean_size": 10.7, "mean_absolute_difference_in_changes_between_members_as_percent_of_their_mean_size": 6.6}, "CCSD(T) on a cluster against r²SCAN+rVV10": {"on_each_member's_sign": {"agree": 2, "disagree": 0}, "on_each_pair's_order": {"agree": 1, "disagree": 0}, "mean_difference": 0.1, "mean_absolute_difference_as_percent_of_the_mean_size": 4.8, "mean_absolute_difference_in_changes_between_members_as_percent_of_their_mean_size": 5.0}, "RPBE against r²SCAN+rVV10": {"on_each_member's_sign": {"agree": 2, "disagree": 0}, "on_each_pair's_order": {"agree": 1, "disagree": 0}, "mean_difference": -0.39, "mean_absolute_difference_as_percent_of_the_mean_size": 18.9, "mean_absolute_difference_in_changes_between_members_as_percent_of_their_mean_size": 33.1}}}]}